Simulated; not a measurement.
{"formula": "HfP2S6", "space_group": "Fdd2", "property": "orbital make-up of the electronic states", "method": {"name": "r²SCAN+rVV10, with Löwdin's projections of the states", "program": "our DFT code", "known_error": "In our tests on 61 crystals, our DFT code and VASP agreed within 0.05 eV on a centre and 1 point on a share nine times in ten, but another choice of orbitals often changes a share by 10 to 60% of itself, and typically moves a centre by 0.1 eV, or by 0.3 for an early metal's d and 0.7 for a metal's p."}, "notes": ["Our DFT code projects the states on free atoms' orbitals, made orthogonal by Löwdin's method, and our own script averages over energy, so counts and shares are approximate.", "A shell's centre is the mean energy of the middle 80% of its filled states, over all its element's atoms, and its marks are the means around their 10% and 90% points. Its count includes its share of the bonds, so a formally empty shell has one too.", "Energies are from the valence-band top, and states are counted down to −17 eV. A shell may have gaps between its marks, so its centre is a mean and needn't be a level. Weight in a distant band can pull a mark far out, and the centre too.", "The shares of the highest filled and the lowest empty state are means over any states that are degenerate with them. Those within 0.3 eV can differ, since a flatter band nearby can outweigh that state.", "The rest of the states lies in shells that aren't named, such as most elements' outer s, or in no orbital, as between the atoms. Most metals' empty p shells aren't projected on, so their neighbours' counts and shares take in part of that weight.", "These states are calculated without spin–orbit coupling, which would split Hf 5d.", "The remaining notes are on the crystal's structure and ground state.", "The gap in r²SCAN+rVV10 is typically 20 to 30% too narrow, by our tests."], "values": {"filled_shells": {"Hf 5d": {"electrons_per_atom": 2.6, "centre_eV": null, "lower_mark_eV": null, "upper_mark_eV": -0.9}, "P 3p": {"electrons_per_atom": 2.9, "centre_eV": null, "lower_mark_eV": null, "upper_mark_eV": -2.9}, "S 3p": {"electrons_per_atom": 4.5, "centre_eV": -2.18, "lower_mark_eV": -5.5, "upper_mark_eV": -0.5}}, "shares_within_0.3_eV_of_the_valence_band_top_percent": {"S 3p": 91, "P 3p": 3, "Hf 5d": 2, "the rest": 4}, "shares_within_0.3_eV_of_the_conduction_band_bottom_percent": {"Hf 5d": 57, "S 3p": 21, "P 3p": 7, "the rest": 14}, "shares_of_the_highest_filled_state_percent": {"S 3p": 92, "P 3p": 4, "Hf 5d": 1, "the rest": 4}, "shares_of_the_lowest_empty_state_percent": {"Hf 5d": 53, "S 3p": 27, "P 3p": 5, "the rest": 15}}, "structure": {"cell": {"a": 7.681, "b": 11.346, "c": 21.566}, "sites": [["Hf", "8a", 0, 0, 0], ["P", "16b", 0.1122, 0.0615, 0.1615], ["S", "16b", 0.0136, 0.2228, 0.9858], ["S", "16b", 0.0092, 0.2255, 0.1694], ["S", "16b", 0.0121, 0.2725, 0.3311]], "relaxed_in": "r²SCAN+rVV10", "starting_structure": "a calculated one from the Materials Project"}, "ground_state": {"method": "r²SCAN+rVV10", "program": "our DFT code", "energy_above_hull_meV_per_atom": 0, "magnetic_order": "none"}, "notes_on_the_results": {"notes": ["Part of Hf 5d lies far down, among the s bands, which pull its lower mark down to −11.3 eV, and can pull its centre too, which comes out at −3.37 eV, so neither is given as a value.", "Part of P 3p lies far down, among the s bands, which pull its lower mark down to −12.9 eV, and can pull its centre too, which comes out at −7.08 eV, so neither is given as a value."]}, "run_times": {"this_property": ["Our DFT code, r²SCAN+rVV10 single point with density of states (18 atoms, 4×4×4 k-mesh, 9×9×9 k-mesh for the density of states): 52 s on 16 vCPUs (AMD EPYC)."]}}